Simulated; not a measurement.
{"formula": "Zr3Pd4", "space_group": "R-3", "property": "shifts of the vibrations at Γ with pressure", "method": {"name": "harmonic modes at Γ, from force constants by perturbation theory in r²SCAN, in cells with 2% less and more volume, with the shape and atoms relaxed", "program": "The DFT code, with our own scripts for the modes and their slopes", "known_error": "In our only test on a metal, Sb, the slope was nearly twice the measured one, while in 14 insulators without moments, half of 62 measured slopes, all under 10 cm⁻¹ per GPa, were met within 0.4."}, "notes": ["A Grüneisen parameter is −d ln ν/d ln V, and a slope is that times the frequency over the bulk modulus, both at zero pressure and 0 K.", "Under 50 cm⁻¹ neither a Grüneisen parameter nor a slope counts as a value, since a small error in the forces can change them much.", "In our tests, two codes' Grüneisen parameters differed by up to 0.15 for lines above 170 cm⁻¹, and mostly by up to 0.4 for those from 90 to 150, and none under 90 was compared. For a line near 90 cm⁻¹ that pressure softens fast, they were −5.9 and −4.4.", "In our tests on 20 non-magnetic metals in r²SCAN, 1.5 times the k-points along each axis changed the highest line's Grüneisen parameter by 3% or less in 18, and by 10 and 14% in the other two.", "The k-points can move a metal's low modes far: in our tests a denser mesh raised one by half in one metal, and made a large imaginary one real in another.", "Wavevectors q are in the reciprocal axes of the conventional cell."], "caution": "Some of these results are doubtful; see the notes after them.", "values": {"highest_mode_slope_cm-1_per_GPa": 3.0, "highest_mode_gruneisen_parameter": 2.38, "least_gruneisen_parameter_of_modes_from_50_cm-1": 1.3, "modes": [{"frequency_cm-1": 35, "symmetry": "Eu", "allowed_in": "infrared", "gruneisen_parameter": null, "slope_cm-1_per_GPa": null, "kinetic_energy_and_motion": "Pd 75%, Zr 25%"}, {"frequency_cm-1": 38, "symmetry": "Au", "allowed_in": "infrared", "gruneisen_parameter": null, "slope_cm-1_per_GPa": null, "kinetic_energy_and_motion": "Pd 90%"}, {"frequency_cm-1": 70, "symmetry": "Ag", "allowed_in": "Raman", "gruneisen_parameter": 2.4, "slope_cm-1_per_GPa": 1.1, "kinetic_energy_and_motion": "Pd 88%"}, {"frequency_cm-1": 73, "symmetry": "Eu", "allowed_in": "infrared", "gruneisen_parameter": 1.5, "slope_cm-1_per_GPa": 0.7, "kinetic_energy_and_motion": "Pd 83%, Zr 17%"}, {"frequency_cm-1": 83, "symmetry": "Eg", "allowed_in": "Raman", "gruneisen_parameter": 1.9, "slope_cm-1_per_GPa": 1.0, "kinetic_energy_and_motion": "Pd 76%, Zr 24%"}, {"frequency_cm-1": 92, "symmetry": "Au", "allowed_in": "infrared", "gruneisen_parameter": 2.9, "slope_cm-1_per_GPa": 1.7, "kinetic_energy_and_motion": "Pd 91%"}, {"frequency_cm-1": 93, "symmetry": "Eu", "allowed_in": "infrared", "gruneisen_parameter": 2.3, "slope_cm-1_per_GPa": 1.4, "kinetic_energy_and_motion": "Pd 88%"}, {"frequency_cm-1": 100, "symmetry": "Eg", "allowed_in": "Raman", "gruneisen_parameter": 1.6, "slope_cm-1_per_GPa": 1.1, "kinetic_energy_and_motion": "Zr 54%, Pd 46%"}, {"frequency_cm-1": 106, "symmetry": "Au", "allowed_in": "infrared", "gruneisen_parameter": 2.0, "slope_cm-1_per_GPa": 1.4, "kinetic_energy_and_motion": "Zr 67%, Pd 33%"}, {"frequency_cm-1": 106, "symmetry": "Ag", "allowed_in": "Raman", "gruneisen_parameter": 1.3, "slope_cm-1_per_GPa": 0.9, "kinetic_energy_and_motion": "Pd 61%, Zr 39%"}, {"frequency_cm-1": 116, "symmetry": "Eu", "allowed_in": "infrared", "gruneisen_parameter": 2.1, "slope_cm-1_per_GPa": 1.6, "kinetic_energy_and_motion": "Pd 76%, Zr 24%"}, {"frequency_cm-1": 126, "symmetry": "Au", "allowed_in": "infrared", "gruneisen_parameter": 1.6, "slope_cm-1_per_GPa": 1.3, "kinetic_energy_and_motion": "Pd 78%, Zr 22%"}, {"frequency_cm-1": 128, "symmetry": "Eg", "allowed_in": "Raman", "gruneisen_parameter": 1.9, "slope_cm-1_per_GPa": 1.5, "kinetic_energy_and_motion": "Zr 53%, Pd 47%"}, {"frequency_cm-1": 139, "symmetry": "Eu", "allowed_in": "infrared", "gruneisen_parameter": 2.8, "slope_cm-1_per_GPa": 2.5, "kinetic_energy_and_motion": "Zr 57%, Pd 43%"}, {"frequency_cm-1": 139, "symmetry": "Ag", "allowed_in": "Raman", "gruneisen_parameter": 1.5, "slope_cm-1_per_GPa": 1.3, "kinetic_energy_and_motion": "Zr 55%, Pd 45%"}, {"frequency_cm-1": 144, "symmetry": "Ag", "allowed_in": "Raman", "gruneisen_parameter": 2.1, "slope_cm-1_per_GPa": 2.0, "kinetic_energy_and_motion": "Pd 56%, Zr 44%"}, {"frequency_cm-1": 146, "symmetry": "Au", "allowed_in": "infrared", "gruneisen_parameter": 2.4, "slope_cm-1_per_GPa": 2.3, "kinetic_energy_and_motion": "Zr 56%, Pd 44%"}, {"frequency_cm-1": 154, "symmetry": "Eg", "allowed_in": "Raman", "gruneisen_parameter": 1.8, "slope_cm-1_per_GPa": 1.8, "kinetic_energy_and_motion": "Pd 56%, Zr 44%"}, {"frequency_cm-1": 169, "symmetry": "Au", "allowed_in": "infrared", "gruneisen_parameter": 2.1, "slope_cm-1_per_GPa": 2.3, "kinetic_energy_and_motion": "Zr 53%, Pd 47%"}, {"frequency_cm-1": 169, "symmetry": "Eu", "allowed_in": "infrared", "gruneisen_parameter": 2.6, "slope_cm-1_per_GPa": 2.9, "kinetic_energy_and_motion": "Zr 72%, Pd 28%"}, {"frequency_cm-1": 171, "symmetry": "Eg", "allowed_in": "Raman", "gruneisen_parameter": 2.31, "slope_cm-1_per_GPa": 2.5, "kinetic_energy_and_motion": "Pd 68%, Zr 32%"}, {"frequency_cm-1": 172, "symmetry": "Eu", "allowed_in": "infrared", "gruneisen_parameter": 2.28, "slope_cm-1_per_GPa": 2.5, "kinetic_energy_and_motion": "Zr 55%, Pd 45%"}, {"frequency_cm-1": 186, "symmetry": "Eg", "allowed_in": "Raman", "gruneisen_parameter": 2.0, "slope_cm-1_per_GPa": 2.4, "kinetic_energy_and_motion": "Zr 93%"}, {"frequency_cm-1": 192, "symmetry": "Ag", "allowed_in": "Raman", "gruneisen_parameter": 2.15, "slope_cm-1_per_GPa": 2.6, "kinetic_energy_and_motion": "Zr 66%, Pd 34%"}, {"frequency_cm-1": 196, "symmetry": "Ag", "allowed_in": "Raman", "gruneisen_parameter": 2.15, "slope_cm-1_per_GPa": 2.7, "kinetic_energy_and_motion": "Zr 85%, Pd 15%"}, {"frequency_cm-1": 198, "symmetry": "Au", "allowed_in": "infrared", "gruneisen_parameter": 2.38, "slope_cm-1_per_GPa": 3.0, "kinetic_energy_and_motion": "Pd 57%, Zr 43%"}], "bulk_modulus_GPa": 156, "percent_change_of_axes_for_1_percent_of_volume": {"a": 0.36, "c": 0.28}}, "structure": {"cell": {"a": 12.562, "c": 5.549}, "sites": [["Zr", "18f", 0.0426, 0.2164, 0.2236], ["Pd", "3a", 0, 0, 0], ["Pd", "3b", 0, 0, 0.5], ["Pd", "18f", 0.054, 0.2695, 0.7078]], "relaxed_in": "r²SCAN", "starting_structure": "a calculated one from the Materials Project"}, "ground_state": {"method": "r²SCAN", "program": "dft", "energy_above_hull_meV_per_atom": 19, "magnetic_order": "none"}, "notes_on_the_results": {"notes": ["If it's really a metal, free electrons largely hide the infrared lines.", "Its harmonic spectrum, by frozen waves, leaves it unsettled whether any mode is imaginary. The lowest came out at 13i cm⁻¹ at q = (1, 0, 0)."]}, "run_times": {"this_property": ["r²SCAN relaxation in a fixed cell, 5 runs (14 atoms, 432 k-points): from 16 s (2 steps) to 35 s (3 steps) on 16 vCPUs, summing to 1.9 min.", "r²SCAN DFPT Γ-point phonons with their ground state, 3 runs (14 atoms, 432 k-points): 37 min to 1.8 h each on 16 vCPUs, summing to 3.1 h.", "Together these used 50 vCPU-hours."]}}